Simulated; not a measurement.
{"formula": "Cd3Mn2Te5", "space_group": "I-4m2", "property": "altermagnetism and spin splitting", "method": {"name": "r²SCAN+rVV10", "program": "dft", "known_error": "Its classing of a given order agreed with a second analysis for all 137 antiferromagnets in our tests, so it is as sure as the calculated order and structure."}, "notes": ["The values leave out spin–orbit coupling.", "The remaining notes are on the crystal's structure and ground state.", "Without a U, the gap in r²SCAN+rVV10 of a compound with moments on an open d shell can be several times too narrow.", "With spin–orbit coupling a gap in r²SCAN+rVV10 is usually too narrow, so it needn't be nearer the real one than the gap without.", "r²SCAN+rVV10 can choose the wrong magnetic order, or give one to a crystal that really has none."], "caution": "The crystal's structure or ground state is in some doubt; see the notes after the results.", "values": {"is_altermagnet": false, "largest_spin_moment_within_a_sphere_μB": 4.34, "best_other_order_less_best_altermagnet_meV_per_magnetic_atom": -46}, "structure": {"cell": {"a": 4.543, "c": 32.017}, "sites": [["Cd", "2a", 0, 0, 0], ["Cd", "4e", 0, 0, 0.1981], ["Mn", "4e", 0, 0, 0.401], ["Te", "2c", 0, 0.5, 0.25], ["Te", "4f", 0, 0.5, 0.0522], ["Te", "4f", 0, 0.5, 0.6459]], "relaxed_in": "r²SCAN+rVV10", "starting_structure": "a calculated one, made by putting other elements into a structure from the Materials Project or the Crystallography Open Database and relaxing it with the learned potential PET-OMat"}, "ground_state": {"method": "r²SCAN+rVV10", "program": "dft", "energy_above_hull_meV_per_atom": 12, "magnetic_order": "antiferromagnetic"}, "notes_on_the_results": {"notes": ["In the calculated order, spins are opposed in all of the Mn–Mn pairs at 4.54 Å and in all at 6.34 Å. The real crystal's pattern can be another.", "It isn't an altermagnet, since a translation takes one spin's atoms to the other's, which makes the two spins' bands the same at every k-point. Of the orders that were searched, the best altermagnet lies 46 meV per Mn higher. That compares the best order of each sort on the structure and k-points of the search's rougher runs, and so leaves out what each gains by relaxing.", "The remaining notes are on the crystal's structure and ground state.", "The ground state's band edges weren't searched for again with spin–orbit coupling, so its gap with that may be too wide."]}}